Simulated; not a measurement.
{"formula": "EuBiVO5", "space_group": "P-1", "property": "magnetic ground state among collinear orders", "method": {"name": "r²SCAN", "program": "dft", "known_error": "On compounds whose moments are Eu's in our tests, it told rightly whether a magnet has a net moment or is an antiferromagnet in 40 of 65, gave a net moment to 25 of the 51 antiferromagnets, and gave moments to all 6 that have no magnetic order. Its competing phases and elements may have used any of our builds. Put on one zero, their energies agreed within 0.13 meV per atom in nine of ten, but about one magnetic run in fifty ended in another state."}, "notes": ["The moments are spins alone, and a site's is that within a sphere whose radius is about 0.4 of its atom's shortest bond.", "The values with spin–orbit coupling rest on a further run, with no atom moved and the spins started along c. All the others leave it out.", "The polarisation is averaged over about 0.1 eV.", "r²SCAN can make the volume of a compound of divalent Eu 5% too small.", "r²SCAN can choose the wrong magnetic order in a metal."], "caution": "Some of these results are doubtful; see the notes after them.", "values": {"magnetic_order": "ferromagnetic", "kind_of_order_is_decided_in_this_method": false, "net_moment_μB_per_formula_unit": 7.0, "magnetisation_T": 0.66, "site_moments_μB": {"Eu": 6.55, "V": 0.2}, "spin_polarisation_at_fermi_level_percent": 100, "whole_band_gap_of_the_insulating_spin_eV": 3.45, "with_spin_orbit": {"sizes_of_spin_moments_μB": {"Eu": 6.5, "V": 0.2}, "net_spin_moment_μB_per_formula_unit": 6.96}, "without_it_on_the_same_k_points": {"sizes_of_spin_moments_μB": {"Eu": 6.55, "V": 0.2}, "net_spin_moment_μB_per_formula_unit": 7.0}, "list_of_orders": [{"order": "parallel spins", "energy_meV_per_magnetic_atom": 0}, {"order": "spins opposed in all of the Eu–Eu pairs at 4.10 Å, none at 4.17 Å, none at 4.30 Å and none at 5.42 Å", "energy_meV_per_magnetic_atom": 3.3}, {"order": "spins opposed in none of the Eu–Eu pairs at 4.10 Å, none at 4.17 Å, none at 4.30 Å and all at 5.42 Å", "energy_meV_per_magnetic_atom": 8.5}, {"order": "spins opposed in none of the Eu–Eu pairs at 4.10 Å, all at 4.17 Å, all at 4.30 Å and none at 5.42 Å", "energy_meV_per_magnetic_atom": 8.8}]}, "structure": {"cell": {"a": 5.729, "b": 6.984, "c": 7.125, "alpha": 104.33, "beta": 111.44, "gamma": 99.31}, "sites": [["Eu", "2i", 0.1847, 0.1089, 0.3278], ["Bi", "2i", 0.4136, 0.7446, 0.972], ["V", "2i", 0.1869, 0.6577, 0.3783], ["O", "2i", 0.0492, 0.4042, 0.2119], ["O", "2i", 0.0439, 0.2181, 0.6183], ["O", "2i", 0.2536, 0.9972, 0.9669], ["O", "2i", 0.3929, 0.6745, 0.6339], ["O", "2i", 0.3917, 0.8106, 0.3072]], "relaxed_in": "r²SCAN", "starting_structure": "a calculated one from the Open Quantum Materials Database"}, "ground_state": {"method": "r²SCAN", "program": "dft", "energy_above_hull_meV_per_atom": 0}, "notes_on_the_results": {"notes": ["By their coarse meshes of k-points, the list's energies can be several meV off.", "The magnetic order is undecided, since the lowest states are too close to rank with confidence. One of them has opposed spins and no net moment, and the values are for another.", "This is the lowest state found from 34 collinear starts. The list's distances and energies, per Eu, are from rougher runs with fewer k-points, on the structure relaxed from parallel spins. With the full k-points, and relaxed only where that promised a gain, the best other state lies 3.3 meV per Eu higher. The list leaves out further states, from +9.2 up.", "It is a half-metal, with its gap in the minority spin. r²SCAN puts europium's filled 4f states too high, which often closes a gap, and then makes its magnetic order and spin polarisation unreliable. In that functional the crystal's electrons nearly fill whole bands, so the real one may well be a semiconductor.", "Spin–orbit coupling takes the ground state's density of states at the Fermi level from 0.42 to 0.67 per eV per atom. So large a change may come from a sharp peak, and is then unreliable."]}}